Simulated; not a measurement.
{"formula": "BaS2", "space_group": "Immm", "property": "electronic permittivity and Born charges", "method": {"name": "HSE06 perturbation theory, with the ions held, on the structure from r²SCAN+rVV10", "program": "dft", "known_error": "In our tests of HSE06 on 19 crystals without moments, the electronic permittivity was typically 2% from the measured one, and at worst 35% too low."}, "notes": ["The indices and the reflectance, at normal incidence, hold well below the gap and above the vibrations, and the polarisability is by Clausius and Mossotti's relation. A single permittivity is a mean over directions, and the single index and the reflectance follow from the mean electronic permittivity. The principal indices are listed lowest first, and the birefringence is their spread.", "Tensors have x along a and y in the plane of a and b, and a Born tensor is that of the atom at its site's listed position, with a row for each direction of the field.", "The structure's stability wasn't tested in HSE06.", "The remaining notes are on the crystal's structure and ground state.", "The gap in r²SCAN+rVV10 is typically 20 to 30% too narrow, by our tests."], "caution": "Some of these results are doubtful; see the notes after them.", "values": {"electronic_permittivity": 4.22, "refractive_index": 2.05, "principal_refractive_indices": [1.942, 1.984, 2.222], "birefringence": 0.281, "reflectance_below_the_gap": 0.119, "electronic_polarisability_Å3_per_formula_unit": 11.1, "electronic_permittivity_tensor": [[4.94, 0, 0], [0, 3.77, 0], [0, 0, 3.94]], "born_charges_e": [{"site": "Ba", "mean": 2.69, "tensor": [[2.21, 0, 0], [0, 2.73, 0], [0, 0, 3.14]]}, {"site": "S", "mean": -1.35, "tensor": [[-1.1, 0, 0], [0, -1.37, 0], [0, 0, -1.57]]}]}, "structure": {"cell": {"a": 5.315, "b": 5.622, "c": 6.036}, "sites": [["Ba", "2a", 0, 0, 0], ["S", "4f", 0.3015, 0.5, 0]], "relaxed_in": "r²SCAN+rVV10", "starting_structure": "a calculated one from the Alexandria database"}, "ground_state": {"method": "r²SCAN+rVV10", "program": "dft", "energy_above_hull_meV_per_atom": 49, "magnetic_order": "none"}, "notes_on_the_results": {"notes": ["Where the gap without exact exchange is narrow or closed, as it is here, HSE06's electronic permittivity can be far off.", "The remaining notes are on the crystal's structure and ground state.", "Another structure of this formula, a measured one (COD 2106695) in space group C2/c, lies 43 meV per atom below the crystal."]}, "run_times": {"this_property": ["HSE06 single point (3 atoms, 4×4×4 k-mesh): 8 s on 16 vCPUs (Intel Xeon).", "HSE06 DFPT permittivity and Born charges with their ground state (3 atoms, 4×4×4 k-mesh, 6×6×6 k-mesh for the field's response in a reduced basis, 8×8×8 k-mesh for the sum of the electric susceptibility, 3×3×3 k-mesh for the exact exchange in that response): 1.9 min on 16 vCPUs (AMD EPYC).", "Together these used 33 vCPU-minutes."]}}